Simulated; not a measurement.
{"formula": "SrCa8Sb6", "space_group": "R-3", "property": "orbital make-up of the electronic states", "method": {"name": "r²SCAN+rVV10, with Löwdin's projections of the states", "program": "our DFT code", "known_error": "In our tests on 61 crystals, our DFT code and VASP agreed within 0.05 eV on a centre and 1 point on a share nine times in ten, but another choice of orbitals often changes a share by 10 to 60% of itself, and typically moves a centre by 0.1 eV, or by 0.3 for an early metal's d and 0.7 for a metal's p."}, "notes": ["Our DFT code projects the states on free atoms' orbitals, made orthogonal by Löwdin's method, and our own script averages over energy, so counts and shares are approximate.", "A shell's centre is the mean energy of the middle 80% of its filled states, over all its element's atoms, and its marks are the means around their 10% and 90% points. Its count includes its share of the bonds, so a formally empty shell has one too.", "Energies are from the valence-band top, and states are counted down to −17 eV. A shell may have gaps between its marks, so its centre is a mean and needn't be a level. Weight in a distant band can pull a mark far out, and the centre too.", "The shares of the highest filled and the lowest empty state are means over any states that are degenerate with them. Those within 0.3 eV can differ, since a flatter band nearby can outweigh that state.", "The rest of the states lies in shells that aren't named, such as most elements' outer s, or in no orbital, as between the atoms. Most metals' empty p shells aren't projected on, so their neighbours' counts and shares take in part of that weight.", "The empty d shells of Sr and Ca are projected on for the shares, and not for the counts.", "The d shells of Sr and Ca are wide enough to take in part of the neighbours' states, so their weight in the filled states can be too high.", "These states are calculated without spin–orbit coupling, which would split Sb 5p.", "The remaining notes are on the crystal's structure and ground state.", "The gap in r²SCAN+rVV10 is typically 20 to 30% too narrow, by our tests."], "structure": {"cell": {"a": 8.846, "c": 22.796}, "sites": [["Sr", "3a", 0, 0, 0], ["Ca", "6c", 0, 0, 0.3331], ["Ca", "18f", 0.0011, 0.3322, 0.1151], ["Sb", "18f", 0.0009, 0.3378, 0.924]], "relaxed_in": "r²SCAN+rVV10", "starting_structure": "a calculated one from the Alexandria database"}, "values": {"filled_shells": {"Sb 5s": {"electrons_per_atom": 1.8, "centre_eV": -8.31, "lower_mark_eV": -8.6, "upper_mark_eV": -7.7}, "Sb 5p": {"electrons_per_atom": 5.0, "centre_eV": -1.4, "lower_mark_eV": -2.5, "upper_mark_eV": -0.6}}, "shares_within_0.3_eV_of_the_valence_band_top_percent": {"Sb 5p": 73, "Ca 3d": 21, "Sb 5s": 2, "Sr 4d": 1, "the rest": 3}, "shares_within_0.3_eV_of_the_conduction_band_bottom_percent": {"Ca 3d": 71, "Sr 4d": 12, "Sb 5p": 2, "the rest": 14}, "shares_of_the_highest_filled_state_percent": {"Sb 5p": 76, "Ca 3d": 20, "Sb 5s": 3, "the rest": 1}, "shares_of_the_lowest_empty_state_percent": {"Ca 3d": 63, "Sr 4d": 18, "Sb 5p": 1, "the rest": 18}}, "ground_state": {"method": "r²SCAN+rVV10", "program": "our DFT code", "energy_above_hull_meV_per_atom": 25, "magnetic_order": "none"}, "run_times": {"this_property": ["Our DFT code, r²SCAN+rVV10 single point with density of states, 2 runs (15 atoms, 4×4×4 k-mesh, 8×8×8 k-mesh for the density of states): 31 to 45 s each on 16 vCPUs (AMD EPYC).", "Of these, the runs added for the analysis of the shells (methods run: r²SCAN+rVV10) used 12 vCPU-minutes.", "Of these, the runs added for the analysis of the band edges (methods run: r²SCAN+rVV10) used 8.3 vCPU-minutes.", "A calculation may also rest on runs that weren't added for it."]}}